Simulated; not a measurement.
{"formula": "YOI", "space_group": "P4/nmm", "property": "band gap", "method": {"name": "HSE06, without phonons or spin–orbit coupling, but for the values that name the coupling", "program": "dft", "known_error": "In our tests on crystals other than halides to which it gave 4 to 6 eV, HSE06 missed 14 measured band gaps by 0.4 eV on average, nearly always too narrow, and 28 edges of absorption by as much, either way."}, "notes": ["HSE06's band edges were sought on its k-mesh, at points where the ground state's bands lie at or near their edges, and where its own levels pointed to a narrower gap. So a place that symmetry doesn't fix is usually taken from those bands, and is only rough.", "The change that spin–orbit coupling makes to the gap is from HSE06 made self-consistent with it.", "Coordinates of k are in the reciprocal axes of the conventional cell."], "caution": "The crystal's structure or ground state is in some doubt; see the notes after the results.", "values": {"band_gap_eV": 4.43, "gap_type": "indirect", "valence_top_at": "near k = (0.33, 0, 0)", "conduction_bottom_at": "near k = (0.44, 0.42, 0.06)", "least_direct_gap_eV": 4.72, "least_direct_gap_at": "Γ", "band_gap_with_spin_orbit_eV": 4.18, "least_direct_gap_with_spin_orbit_eV": 4.37}, "structure": {"origin_choice": 2, "cell": {"a": 3.922, "c": 9.196}, "sites": [["Y", "2c", 0.25, 0.25, 0.118], ["O", "2a", 0.75, 0.25, 0], ["I", "2c", 0.25, 0.25, 0.6762]], "relaxed_in": "r²SCAN+rVV10", "starting_structure": "a calculated one from the Materials Project"}, "ground_state": {"method": "r²SCAN+rVV10", "program": "dft", "energy_above_hull_meV_per_atom": 0, "band_gap_eV": 3.84, "band_gap_with_spin_orbit_eV": 3.59, "magnetic_order": "none"}, "notes_on_the_results": {"notes": ["The remaining notes are on the crystal's structure and ground state.", "Learned potentials relaxed some other structures of this formula and put them higher, and DFT didn't calculate them, so one may still be lower."]}, "run_times": {"this_property": ["HSE06 single point with band energies, 2 runs (6 atoms, 36 k-points): 7 s (bands at 4 k-points) and 8 s (bands at 2 k-points) on 16 vCPUs (AMD EPYC).", "HSE06+SOC single point with band energies (6 atoms, 36 k-points, bands at 2 k-points): 38 s on 16 vCPUs (AMD EPYC).", "Together these used 14 vCPU-minutes."]}}